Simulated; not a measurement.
{"formula": "SrMo6S8", "space_group": "R-3", "property": "a calculation that gave no result", "of": {"calculation": "magnetocrystalline anisotropy", "settings": {"functional": "r2SCAN", "self-consistent": false}}, "method": {"name": "magnetocrystalline anisotropy, for the crystal as relaxed in r²SCAN", "program": "dft"}, "caution": "The crystal's structure or ground state is in some doubt; see the notes after the results.", "structure": {"cell": {"a": 9.314, "c": 11.623}, "sites": [["Sr", "3a", 0, 0, 0], ["Mo", "18f", 0.0133, 0.1704, 0.4052], ["S", "6c", 0, 0, 0.2467], ["S", "18f", 0.0115, 0.3768, 0.2517]], "relaxed_in": "r²SCAN", "starting_structure": "a measured one from the Crystallography Open Database"}, "ground_state": {"method": "r²SCAN", "program": "dft", "energy_above_hull_meV_per_atom": 0, "magnetic_order": "ferromagnetic"}, "notes_on_the_results": {"notes": ["The anisotropy is not settled, since the spins' response to spin–orbit coupling could not be solved.", "The remaining notes are on the crystal's structure and ground state.", "DFT often gives a metal weak moments that the real one lacks, so this one's may not be real.", "The ground state's Fermi level lies about 0.4 eV below a gap of about 1.2 eV, with 2 holes between them for every 15 atoms."]}, "run_times": {"this_calculation": ["r²SCAN single point with force-theorem magnetic anisotropy, stopped by an error (15 atoms, 128 k-points, spin-polarised): 38 s on 16 vCPUs (AMD EPYC)."]}}